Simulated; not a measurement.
{"formula": "TlSrInF6", "space_group": "Imma", "property": "orbital make-up of the electronic states", "method": {"name": "r²SCAN, with Löwdin's projections of the states", "program": "our DFT code", "known_error": "In our tests on 61 crystals, our DFT code and VASP agreed within 0.05 eV on a centre and 1 point on a share nine times in ten, but another choice of orbitals often changes a share by 10 to 60% of itself, and typically moves a centre by 0.1 eV, or by 0.3 for an early metal's d and 0.7 for a metal's p."}, "notes": ["Our DFT code projects the states on free atoms' orbitals, made orthogonal by Löwdin's method, and our own script averages over energy, so counts and shares are approximate.", "A shell's centre is the mean energy of the middle 80% of its filled states, over all its element's atoms, and its marks are the means around their 10% and 90% points. Its count includes its share of the bonds, so a formally empty shell has one too.", "What a shell has below the lowest energy that is counted, as in the 2s bands of N, O and F, is left out, so its count can be short.", "Energies are from the valence-band top, and states are counted down to −12 eV, or −17 for Tl 6s and In 5s. A shell may have gaps between its marks, so its centre is a mean and needn't be a level. Weight in a distant band can pull a mark far out, and the centre too.", "The shares of the highest filled and the lowest empty state are means over any states that are degenerate with them. Those within 0.3 eV can differ, since a flatter band nearby can outweigh that state.", "The rest of the states lies in shells that aren't named, such as most elements' outer s, or in no orbital, as between the atoms. Most metals' empty p shells aren't projected on, so their neighbours' counts and shares take in part of that weight.", "The empty d shell of Sr is projected on for the shares, and not for the counts.", "The d shell of Sr is wide enough to take in part of the neighbours' states, so its weight in the filled states can be too high.", "These states are calculated without spin–orbit coupling, which would split In 5p and Tl 6p.", "The remaining notes are on the crystal's structure and ground state.", "Without spin–orbit coupling, the gap in r²SCAN of a halide of Tl or Pb is typically about 10% too narrow."], "values": {"filled_shells": {"Tl 6s": {"electrons_per_atom": 1.9, "centre_eV": -1.41, "lower_mark_eV": -3.2, "upper_mark_eV": -0.1}, "Tl 6p": {"electrons_per_atom": 0.3, "centre_eV": -2.0, "lower_mark_eV": -3.0, "upper_mark_eV": -1.1}, "In 5s": {"electrons_per_atom": 0.4, "centre_eV": -5.03, "lower_mark_eV": -5.6, "upper_mark_eV": -2.7}, "In 5p": {"electrons_per_atom": 0.5, "centre_eV": -3.32, "lower_mark_eV": -5.0, "upper_mark_eV": -2.0}, "F 2p": {"electrons_per_atom": 5.7, "centre_eV": -2.07, "lower_mark_eV": -4.2, "upper_mark_eV": -1.0}}, "shares_within_0.3_eV_of_the_valence_band_top_percent": {"Tl 6s": 48, "F 2p": 48, "Sr 4d": 1, "the rest": 2}, "shares_within_0.3_eV_of_the_conduction_band_bottom_percent": {"Tl 6p": 32, "In 5s": 28, "F 2p": 14, "Sr 4d": 4, "In 5p": 2, "Tl 6s": 1, "the rest": 18}, "shares_of_the_highest_filled_state_percent": {"F 2p": 49, "Tl 6s": 49, "Sr 4d": 1, "the rest": 1}, "shares_of_the_lowest_empty_state_percent": {"In 5s": 32, "Tl 6p": 30, "F 2p": 14, "Sr 4d": 4, "Tl 6s": 1, "the rest": 18}}, "structure": {"cell": {"a": 7.853, "b": 7.752, "c": 10.626}, "sites": [["Tl", "4e", 0, 0.25, 0.6404], ["Sr", "4c", 0.25, 0.25, 0.25], ["In", "4a", 0, 0, 0], ["F", "4e", 0, 0.25, 0.0827], ["F", "4e", 0, 0.25, 0.376], ["F", "16j", 0.1852, 0.0342, 0.867]], "relaxed_in": "r²SCAN", "starting_structure": "a calculated one from the Alexandria database"}, "ground_state": {"method": "r²SCAN", "program": "our DFT code", "energy_above_hull_meV_per_atom": 83, "magnetic_order": "none"}, "run_times": {"this_property": ["Our DFT code, r²SCAN single point with density of states, 2 runs (18 atoms, 5×5×5 k-mesh, 10×10×10 k-mesh for the density of states): 43 to 48 s each on 16 vCPUs (Intel Xeon).", "Of these, the runs added for the analysis of the shells (methods run: r²SCAN) used 11 vCPU-minutes.", "Of these, the runs added for the analysis of the band edges (methods run: r²SCAN) used 13 vCPU-minutes.", "A calculation may also rest on runs that weren't added for it."]}}